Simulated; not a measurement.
{"material": "amorphous Si₇₇H₁₂N₁₁ at 2.346 g/cm³", "nominal_atomic_percent": {"H": 12.0, "N": 11.0, "Si": 77.0}, "how_its_cells_were_made": "Learned potentials (NEPs) cooled 6 melts of about 109 atoms (starting temperature 2600 to 3100 K) at 5.7 to 26 K/ps, at the stated density. Of several coolings of each, the amorphous one of lowest energy was annealed by the learned potential PET-MAD. The amorphous ones were 4 from NEP89 and 2 from the NEP fitted to PBEsol. VASP, in r²SCAN+rVV10 without spin, then relaxed each glass's atoms at 0 K. Springs hindered gas molecules from forming while it was hot. The density is an input. So fast a quench leaves far more dangling bonds than a real film has, and the composition may really crystallise or unmix.", "cell": "Number 3 of 6. One cell's values scatter about the glass's.", "atoms_in_the_cell": {"H": 14, "N": 12, "Si": 86}, "structure": {"method": "A learned potential's quench, last relaxed in r²SCAN+rVV10 by our DFT code.", "cubic_cell_side_angstrom": 12.251, "positions_angstrom": {"H": [[6.51, 0.96, 10.97], [4.49, 6.17, 7.48], [3.52, 8.3, 8.05], [6.43, 3.18, 12.02], [6.35, 5.06, 9.84], [10.98, 1.48, 8.09], [6.9, 4.91, 1.41], [11.75, 2.78, 9.88], [0.65, 9.01, 0.6], [9.17, 3.63, 0.71], [10.07, 2.79, 11.21], [2.86, 11.29, 6.92], [3.11, 9.71, 1.43], [1.4, 3.02, 0.3]], "N": [[0.5, 6.32, 4.86], [11.74, 11.0, 1.86], [9.21, 6.03, 1.72], [10.21, 7.43, 4.06], [11.86, 6.33, 2.21], [12.11, 11.14, 4.62], [2.27, 6.45, 2.49], [10.25, 6.41, 6.54], [10.46, 8.62, 1.6], [0.5, 8.7, 3.22], [12.07, 8.69, 5.99], [2.31, 9.78, 5.04]], "Si": [[9.3, 9.16, 0.43], [7.86, 3.87, 4.14], [8.79, 11.42, 12.03], [9.03, 2.66, 10.16], [10.0, 9.32, 8.79], [9.02, 10.65, 4.19], [10.24, 8.04, 10.72], [2.03, 0.44, 1.06], [1.89, 1.78, 8.21], [5.53, 10.77, 4.97], [3.3, 3.73, 8.19], [2.23, 2.88, 11.31], [12.0, 0.1, 0.74], [6.67, 12.22, 6.45], [7.92, 10.86, 8.01], [0.6, 6.19, 8.48], [6.81, 5.24, 5.68], [7.94, 8.58, 7.93], [2.16, 4.94, 9.85], [2.5, 1.07, 4.76], [6.47, 10.83, 11.99], [4.82, 7.61, 7.71], [9.32, 11.61, 6.29], [4.59, 5.1, 4.5], [9.65, 2.51, 4.76], [2.19, 6.89, 11.28], [9.14, 5.99, 10.67], [0.69, 1.52, 6.28], [11.26, 7.22, 5.41], [10.92, 5.11, 7.56], [6.08, 2.37, 3.65], [8.8, 8.35, 4.53], [4.06, 8.07, 11.92], [3.37, 11.07, 2.0], [5.52, 3.03, 8.84], [0.96, 10.06, 9.58], [0.63, 9.61, 4.69], [5.29, 6.1, 0.13], [8.3, 1.75, 6.57], [0.23, 3.15, 2.74], [0.74, 4.41, 4.75], [11.7, 11.77, 6.22], [0.55, 1.73, 10.07], [2.11, 5.58, 0.94], [9.83, 4.96, 0.43], [4.65, 1.8, 5.44], [6.29, 8.05, 9.42], [7.75, 5.49, 2.49], [5.31, 7.73, 1.75], [8.85, 1.26, 1.0], [5.48, 8.49, 5.6], [11.94, 9.75, 7.46], [6.77, 2.42, 10.79], [0.33, 7.86, 10.25], [6.83, 6.2, 10.7], [5.08, 9.69, 10.56], [6.83, 0.77, 2.15], [11.02, 11.57, 3.32], [10.6, 1.53, 2.71], [11.98, 11.83, 10.68], [5.05, 0.04, 0.84], [10.36, 7.1, 2.39], [9.6, 1.12, 8.52], [2.33, 2.11, 2.69], [3.16, 8.26, 5.17], [3.95, 4.22, 0.5], [7.24, 3.82, 7.47], [1.77, 6.63, 6.29], [7.07, 9.29, 1.39], [6.8, 7.41, 3.74], [2.85, 4.58, 5.98], [3.71, 6.97, 3.31], [9.71, 11.45, 9.83], [7.0, 10.93, 3.13], [8.54, 6.95, 6.39], [12.12, 4.9, 1.23], [3.44, 0.76, 11.49], [3.16, 11.02, 10.06], [0.82, 7.0, 3.18], [5.12, 1.13, 7.62], [12.03, 9.34, 1.75], [9.09, 4.56, 8.84], [3.24, 11.12, 4.36], [4.28, 3.52, 2.69], [11.44, 3.36, 6.05], [3.24, 12.15, 8.08]]}}, "density": {"method": "It's an input.", "g_per_cm3": 2.35}, "pressure": {"method": "The static pressure at that density, in r²SCAN+rVV10 by our DFT code.", "known_error": "It was within 1.5 GPa of VASP's in 19 films. It depends on the quench, and isn't a prediction of a deposited film's stress.", "gpa": 0.9}, "thermal_conductivity": {"method": "Calculated by the harmonic theory of Allen and Feldman, in r²SCAN+rVV10 without spin, by our plane-wave PAW DFT code. That relaxed the cell's atoms again at its volume, to 0.003 eV/Å, and found its force constants by perturbation theory, at 500 eV and the k-point (¼, ¼, ¼). They were interpolated to 4×4×4 wavevectors. The long-ranged forces of the Born charges are left out in this cell, where the filled and empty levels at that k-point, which may be a defect's, lie within 0.5 eV, and the levels there are smeared by 0.05 eV. A mode's diffusivity sums its couplings to the others by the heat flux, and we gave that sum's delta function a Gaussian's standard deviation of 1.1 meV, which is four spacings of the lower half of the modes. The modes have Bose–Einstein statistics, and the structure is frozen at every temperature. Anharmonicity, the long free paths of sound waves, any electrons' heat and a film's interfaces are left out.", "known_error": "It failed its check, and can read far too low. For 17 films of silicon nitride, silicon and carbon at room temperature, it gave a median 0.7 of the measured value, and 0.4 to 1.0 for eight in ten. It told them apart no better than one constant does. Hydrogenated silicon came out at a third of the measured value, and a bulk diamond-like carbon at under a tenth. Three carbon films read 0.8 to 1.5 at room temperature, and 0.4 to 0.9 at 100 K.", "at_300_k_w_per_m_k": 0.629, "along_x_y_and_z_at_300_k_w_per_m_k": [0.711, 0.588, 0.588], "by_temperature_w_per_m_k": {"100 K": 0.372, "150 K": 0.492, "200 K": 0.561, "250 K": 0.603, "300 K": 0.629, "400 K": 0.658, "500 K": 0.673, "600 K": 0.682}}, "run_times": ["r²SCAN+rVV10 relaxation, perturbation theory and Allen–Feldman sums in our DFT code (112 atoms): 1,926 s on 16 vCPUs (AMD EPYC)."]}